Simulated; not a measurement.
{"formula": "Ba12RhPd5", "space_group": "C2/m", "property": "electric field gradients and quadrupole couplings", "method": {"name": "r²SCAN+rVV10", "program": "our DFT code", "known_error": "In our tests on 74 crystals, 83 quadrupole couplings of various elements lay typically 10% from the measured ones, and within 25% four times in five, though small ones can be far off."}, "notes": ["The gradients are for atoms at rest. Vzz is the tensor's principal value of largest size. A coupling is the size of eQVzz/h, for the isotope's tabulated quadrupole moment Q (Stone, IAEA, INDC(NDS)-0833, 2021). A site's number counts its element's sites in the structure's order."], "caution": "Some of these results are doubtful; see the notes after them.", "structure": {"cell": {"a": 7.875, "b": 13.652, "c": 15.061, "beta": 99.91}, "sites": [["Ba", "4i", 0.1288, 0, 0.3853], ["Ba", "4i", 0.2854, 0, 0.8872], ["Ba", "8j", 0.1281, 0.3333, 0.3831], ["Ba", "8j", 0.1982, 0.1612, 0.1128], ["Rh", "2a", 0, 0, 0], ["Pd", "2d", 0, 0.5, 0.5], ["Pd", "4g", 0, 0.3333, 0], ["Pd", "4h", 0, 0.1675, 0.5]], "relaxed_in": "r²SCAN+rVV10", "starting_structure": "a calculated one from the Alexandria database"}, "values": {"sites": {"Ba1": {"Vzz_1e21_V_per_m2": 0.8, "asymmetry": 0.18, "Vzz_axis": "at 62° to its shortest bond (to Pd)", "isotope": "137Ba", "quadrupole_coupling_size_MHz": 4.57, "highest_NQR_line_MHz": 2.3}, "Ba2": {"Vzz_1e21_V_per_m2": 1.9, "asymmetry": 0.04, "Vzz_axis": "at 40° to its shortest bond (to Rh)", "isotope": "137Ba", "quadrupole_coupling_size_MHz": 10.8, "highest_NQR_line_MHz": 5.42}, "Ba3": {"Vzz_1e21_V_per_m2": 0.5, "asymmetry": 0.19, "Vzz_axis": "at 60° to its shortest bond (to Pd)", "isotope": "137Ba", "quadrupole_coupling_size_MHz": 2.87, "highest_NQR_line_MHz": 1.45}, "Ba4": {"Vzz_1e21_V_per_m2": 1.88, "asymmetry": 0.01, "Vzz_axis": "at 41° to its shortest bond (to Rh)", "isotope": "137Ba", "quadrupole_coupling_size_MHz": 10.7, "highest_NQR_line_MHz": 5.37}, "Rh": {"Vzz_1e21_V_per_m2": -0.79, "asymmetry": 0.05}, "Pd1": {"Vzz_1e21_V_per_m2": -0.98, "asymmetry": 0.38, "isotope": "105Pd", "quadrupole_coupling_size_MHz": 15.6, "highest_NQR_line_MHz": 4.55}, "Pd2": {"Vzz_1e21_V_per_m2": -1.89, "asymmetry": 0.02, "isotope": "105Pd", "quadrupole_coupling_size_MHz": 30.1, "highest_NQR_line_MHz": 9.04}, "Pd3": {"Vzz_1e21_V_per_m2": -0.94, "asymmetry": 0.21, "isotope": "105Pd", "quadrupole_coupling_size_MHz": 15.1, "highest_NQR_line_MHz": 4.48}}}, "ground_state": {"method": "r²SCAN+rVV10", "program": "our DFT code", "energy_above_hull_meV_per_atom": 6, "magnetic_order": "none"}, "notes_on_the_results": {"notes": ["At Ba3, a coarser mesh of k-points changes the gradient by 5%.", "The gradient at Pd1, Pd2 and Pd3 is what is left of large parts that cancel. In our repeats of gradients over 0.3 × 10²¹ V/m² that passed our other checks, our DFT code's and VASP's sizes differed by over a quarter at 3 of 36 sites of Pd and 12 of 55 of Pt.", "At Rh, Pd1, Pd2 and Pd3, a coarser mesh of k-points may change the gradient by up to a quarter, or by 0.04 × 10²¹ V/m² where it is small."]}, "run_times": {"this_property": ["Our DFT code, r²SCAN+rVV10 single point with electric field gradients, 2 runs (18 atoms): 63 s (147 k-points) and 81 s (256 k-points) on 16 vCPUs (Intel Xeon)."]}}